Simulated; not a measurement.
{"fragment": "Si3H8", "formula": "Si3H8", "covered_by": "CO*, 12 in the cell, or 9.7 a nm²", "face": "tetragonal MoSi₂(112)", "about": "Part of a network of reactions for the thermal atomic layer deposition of MoSi2 on itself. The slab was cut from the crystal at rev-vdW-DF2's lattice (a = 3.215, c = 7.867 Å), and is 8.3 Å thick, with its lowest 57% of atoms held and Si outermost. In rev-vdW-DF2 it had the lowest surface energy of 19 endings of 9 low-index faces that aren't polar, each in its smallest cell, at chemical potentials midway between those of the film's equilibria with its two neighbouring solids. In rev-vdW-DF2's tests of this slab with Cl, CO and an adatom, a finer k-mesh than the energies' moved an energy of adsorption by up to 0.02 eV (1.8%), a wider cell (where the site was the same) by 0.03 eV (2.3%), and more held layers by 0.09 eV (7.4%), where the percentages are of those energies' mean size. Its outer atoms shift off their symmetric places, in patterns that lie within 0.02 eV a cell of one another. The film is taken to be this form of the crystal, though it may grow in another, or be amorphous.", "method": "Plane-wave PAW DFT in our DFT code. rev-vdW-DF2 made the structures and vibrations, from starts that learned potentials proposed, and r²SCAN+rVV10, optB88-vdW and RPBE are single points on those structures. optB88-vdW is close kin to rev-vdW-DF2, so their agreement shows little. RPBE has no dispersion, so it binds large fragments too weakly, to the slab and to each other. A star marks what is adsorbed. Energies are electronic, with no zero-point energy unless they say so. PET-MAD ran with D3 dispersion. The slab is Mo24Si60, with its lowest 48 atoms held, in a cell of 1.24 nm² by 27.5 Å, with a dipole correction. Its k-mesh is 2×2 shifted for structures and 3×3 for energies, which are extrapolated from a Gaussian smearing of 0.2 eV. Each energy had a search for lower electronic states. rev-vdW-DF2's also tested for a magnet, and the other methods have spin only where it found one. In a bond or a structure the slab's atoms are marked (s) and the layer's (l), and z is from the slab's highest atom under the layer alone. Atoms count as bonded within 1.22 times the sum of their covalent radii plus 0.1 Å, and hollows of different stacking aren't told apart. Wavenumbers are with the slab held still, so by the reduced mass the stretch of a bond to one of its atoms is too low, by up to about half where that atom is much the lighter. The layer is held still too, so the stretch of a heavy atom's bond to one of its light atoms can be several times too low. The layer's copies are spectators, and whatever the equation names is added to them. Every structure has that same count, which stay whole on the slab but are arranged anew, and its energy is taken against the layer alone, as its own search arranged it, which needn't be the lowest way. What is added can squeeze the spectators into the rest of a small cell, which can cost more than on a wide face at this coverage. Only a metal atom that is added, bare or in a complex, may bond to spectators, and not if one of its ligands is their like. Any other bond to one counts as another species, and so as another step. Whether such a layer would form, or last at a process's temperature, isn't tested here.", "the_layer_alone_in_rev-vdW-DF2": {"copies_by_their_bonds": {"C to 2 Si": 5, "C to 1 Mo": 3, "C to 1 Mo and 1 Si": 2, "C to 2 Si; O to 1 Si": 1, "C to 1 Si": 1}, "it_rebuilds_the_face": "It moves atoms of the slab by up to about 1.7 Å."}, "known_errors": ["Against 9 binding energies of H, O and small molecules on Ru, Rh and Ir, derived from measurements, the mean absolute error was 0.33 eV (29% of the mean size) in rev-vdW-DF2, 0.49 (43%) in r²SCAN+rVV10, 0.33 (29%) in optB88-vdW and 0.29 (25%) in RPBE. In rev-vdW-DF2, all of them were too strong. RPBE's error is mostly that of NH₃ and two alkanes, which it binds too weakly or not at all. In rev-vdW-DF2, 7 differences between them of over 0.2 eV (0.61 on average) were 25% off, and 100% had the right sign. So rev-vdW-DF2 missed our pass mark (0.2 eV and 25%, with differences under 50% off and 85% right in sign). Trends between faces are barely tested. No measured case had a halogen, a precursor or a large ligand, or was on Mo or a compound.", "That check is of clean faces. Among spectators only two values were checked, water's binding among O on Ru and CO's barrier to burning among O on Rh (with 0.44 of a layer, against the measured 0.5), and the mean absolute error was 0.18 eV (20% of the mean size) in rev-vdW-DF2, 0.33 (37%) in r²SCAN+rVV10, 0.18 (21%) in optB88-vdW and 0.27 (30%) in RPBE. These are too few for a pass.", "A lower arrangement may exist. A fragment that is no step's reactant has seldom had such a start.", "Of 161 random states and tops on covered faces, a search twice as long from another seed found one lower by over 0.1 eV for 29 (18%), by 1.12 eV at most, and only a higher one for 25. It found one for 1 of the 2 that had none.", "In 14 random cases with no spin in the narrower cells, VASP's r²SCAN+rVV10 gave the saddles' heights over their two ends within 0.008 eV of this program's on average (1.0% of their mean size), and 0.04 eV at worst."], "search": "The learned potential PET-MAD relaxed 112 starts, and then 96 changes to the lowest. The starts brought the free molecule down onto the layer or into a hole in it, or took its poses from the clean face, so a lower form may lie behind a barrier. Some were set aside, as two spectators came within bonding distance (19 starts); one of the slab's atoms left its site (5 starts); a spectator rose out of contact with the slab (4 starts); it bonded to a spectator (1 start). Another learned potential relaxed the lowest again. DFT relaxed 6 of the proposed structures.", "reaction": "Si3H8(g) → Si3H8*", "its_energy_eV": {"covered": {"rev-vdW-DF2": -0.55, "r²SCAN+rVV10": -0.58, "optB88-vdW": -0.75, "RPBE": 0.68, "range": "1.43 eV, 223% of their mean size (0.20 eV without RPBE)", "signs": "differ, but only by RPBE's"}, "clean": {"rev-vdW-DF2": -0.55, "r²SCAN+rVV10": -0.53, "optB88-vdW": -0.64, "RPBE": 0.28}}, "rise_from_the_clean_face_eV": {"rev-vdW-DF2": 0.0, "r²SCAN+rVV10": -0.05, "optB88-vdW": -0.11, "RPBE": 0.41, "range": "0.52 eV, 365% of their mean size (0.11 eV without RPBE)", "signs": "differ, but only by RPBE's"}, "in_rev-vdW-DF2": {"bonded": "H to 1 Si", "bonded_on_the_clean_face": "no bond to the slab", "bonds_to_the_slab_Å": {"H6–Si(s)": [1.76]}, "own_bonds_Å": {"Si1–H2": 1.49, "Si1–H3": 1.5, "Si1–H4": 1.49, "Si1–Si5": 2.35, "Si5–H6": 1.6, "Si5–H7": 1.49, "Si5–Si8": 2.35, "Si8–H9": 1.49, "Si8–H10": 1.49, "Si8–H11": 1.5}, "bader_charge_e": 0.13, "bader_charges_e": {"Si1": 2.16, "Si5": 0.87, "Si8": 2.12}, "work_function_eV": {"the_layer_alone": 6.01, "with_it": 5.13}, "wavenumbers_cm-1": "41 51 61 87 102 114 187 208 223 369 420 424 466 502 536 579 681 732 827 845 908 913 918 919 963 1681 2142 2146 2173 2178 2185 2198 2202", "to_the_nearest_spectators_Å": ["H9–O(l) 2.70", "H4–O(l) 2.84", "H2–O(l) 2.90"], "structure_Å": "Si1 0.00 0.00 4.38; H2 -1.03 -0.89 3.77; H3 -0.33 0.24 5.81; H4 1.37 -0.58 4.27; Si5 -0.08 2.14 3.41; H6 0.16 1.99 1.83; H7 1.11 2.97 3.75; Si8 -2.09 3.32 3.67; H9 -2.13 4.50 2.77; H10 -3.26 2.43 3.44; H11 -2.09 3.79 5.09; Si(s) -0.57 1.72 0.25; O(l) -3.60 6.38 1.51; O(l) 2.37 -2.56 2.50; O(l) -2.73 -1.16 1.44"}, "notes": ["Si3H8* is bound differently on the clean face (no bond to the slab), so the two faces' values are of unlike states."], "notes_on_the_results": {"doubts": ["Si3H8*, with the layer, moves an atom of the slab by about 1.58 Å, so it doesn't simply lie on the face as that was cut."]}, "run_times": ["a search for a fragment's layers with the learned potential PET-MAD (128 atoms): 5,764 s on 16 vCPUs (AMD EPYC).", "anneals by molecular dynamics, and relaxations with a learned potential, and not DFT (108 atoms): 107 s on one shared H100.", "relaxations with a learned potential, and not DFT, 2 runs (108 to 119 atoms): 2 s each on one shared H100.", "rev-vdW-DF2 relaxation of a slab in our DFT code, 11 runs (108 to 119 atoms): 135 to 816 s each on 16 vCPUs (AMD EPYC, Intel Xeon).", "rev-vdW-DF2 single point on a slab in our DFT code, with a search for lower electronic states, 6 runs (108 to 119 atoms): 24 to 604 s each on 16 vCPUs (AMD EPYC, Intel Xeon).", "a search for a fragment's poses with the learned potential PET-MAD (95 atoms): 628 s on 16 vCPUs (AMD EPYC).", "a search for a fragment's poses among spectators with the learned potential PET-MAD (119 atoms): 1,048 s on 16 vCPUs (AMD EPYC).", "r²SCAN+rVV10 single point on a slab in our DFT code, with a search for lower electronic states, 3 runs (108 to 119 atoms): 128 to 254 s each on 16 vCPUs (AMD EPYC, Intel Xeon).", "optB88-vdW single point on a slab in our DFT code, with a search for lower electronic states, 3 runs (108 to 119 atoms): 76 to 88 s each on 16 vCPUs (AMD EPYC, Intel Xeon).", "RPBE single point on a slab in our DFT code, with a search for lower electronic states, 3 runs (108 to 119 atoms): 45 to 64 s each on 16 vCPUs (AMD EPYC, Intel Xeon).", "rev-vdW-DF2 force constants of an adsorbate by finite differences in our DFT code, 2 runs (119 atoms): 581 to 1,659 s each on 16 vCPUs (AMD EPYC, Intel Xeon)."]}